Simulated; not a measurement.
{"step": "CH3C(CH2)CH3* → CH3C(CH)CH3* + H*", "face": "Ir(111)", "about": "Part of a network of reactions for the thermal atomic layer deposition of Ir on itself. The slab was cut from the crystal at rev-vdW-DF2's lattice (a = 3.859 Å), and is 11.1 Å thick, with its lowest 67% of atoms held. In rev-vdW-DF2's tests of this slab with Cl, CO and an adatom, a finer k-mesh than the energies' moved an energy of adsorption by up to 0.02 eV (1.0%), a wider cell (where the site was the same) by 0.05 eV (2.3%), and more held layers by 0.06 eV (2.9%), where the percentages are of those energies' mean size.", "method": "Plane-wave PAW DFT in our DFT code. rev-vdW-DF2 made the structures and vibrations, from starts that learned potentials proposed, and r²SCAN+rVV10, optB88-vdW and RPBE are single points on those structures. optB88-vdW is close kin to rev-vdW-DF2, so their agreement shows little, and RPBE has no dispersion, so it binds large fragments too weakly. A star marks what is adsorbed. Each fragment is alone in its cell on a clean face, where a film that grows is crowded and rough. Energies are electronic, with no zero-point energy unless they say so. The slab is Ir96, with its lowest 64 atoms held, in a cell of 1.03 nm² by 27.5 Å, with a dipole correction. Its k-mesh is 2×2 shifted for structures and 3×3 shifted for energies, which are extrapolated from a Gaussian smearing of 0.2 eV. Each energy had a search for lower electronic states. rev-vdW-DF2's also tested for a magnet, and the other methods have spin only where it found one. Wavenumbers are with the slab held still, so by the reduced mass the stretch of a bond to one of its atoms is too low, by up to about half where that atom is much the lighter. Reactants and products are each at their lowest found, and apart, from runs that aren't among those timed here. Free molecules and solids were relaxed in rev-vdW-DF2 too, in cells and meshes of their own, and each method has one cutoff for them and the slab. Atoms count as bonded within 1.22 times the sum of their covalent radii plus 0.1 Å, and hollows of different stacking aren't told apart.", "search": "The learned potential PET-MAD began 18 scans and 40 guesses with the bonds half made, and refined the lowest, which it also tried at 24 other places. Another learned potential climbed from 32 copies of the lowest tops. DFT tried 2 of the lowest paths, and a lower one may exist. Moves between sites and conformers are taken to be faster than the step. One calculator jumped between all these structures, which is the likely cause of any warning on its trajectory's energy.", "known_errors": ["Against 15 barriers of small molecules on Ru, Rh, Ir and NiAl, derived from measurements (three are those of functionals that match molecular beams, one of them RPBE), the mean absolute error was 0.41 eV (46% of the mean size) in rev-vdW-DF2, 0.50 (55%) in r²SCAN+rVV10, 0.35 (39%) in optB88-vdW and 0.16 (18%) in RPBE. On average rev-vdW-DF2 put the 7 from the gas 0.56 eV (77%) too low, the 5 splittings on the surface 0.29 eV (31%) too low and the 3 recombinations 0.28 eV (22%) too high. In rev-vdW-DF2, 29 differences between them of over 0.2 eV (0.87 on average) were 58% off, and 86% had the right sign. So rev-vdW-DF2 missed our pass mark (0.2 eV and 25%, with differences under 50% off and 85% right in sign). RPBE met it. Trends between faces are barely tested. No measured case had a halogen, a precursor or a large ligand, or was on Mo or a silicide.", "A random 162 steps were searched again on PET-MAD alone, about three times as hard and from another seed. In rev-vdW-DF2 its top was over 0.1 eV lower (about 14% of a typical barrier) in 24, and that much higher in 11. Only 10 of the lower ones were converged saddles that lead to the products, and those were at most 0.5 eV lower.", "As a test of the program alone, VASP made r²SCAN+rVV10 single points on the same structures for 1099 steps of smaller fragments without spin. Its barriers differed from our DFT code's by a mean 0.004 eV (0.6% of their mean size), and by at most 0.03."], "outcome": "The top is a saddle that was converged on DFT's forces, with a negative curvature along its mode. DFT relaxations from its two sides gave the structures before and after it. Those could stop at 0.05 eV/Å, so either may be a shelf and no true minimum.", "top_above_the_reactants_eV": {"rev-vdW-DF2": 0.25, "r²SCAN+rVV10": 0.18, "optB88-vdW": 0.37, "RPBE": 0.34, "range": "0.19 eV, 67% of their mean size (0.19 eV without RPBE)"}, "top_above_the_free_molecule_eV": {"rev-vdW-DF2": -1.05, "r²SCAN+rVV10": -1.38, "optB88-vdW": -0.91, "RPBE": 0.32, "range": "1.70 eV, 186% of their mean size (0.47 eV without RPBE)", "signs": "differ, but only by RPBE's"}, "reaction_energy_eV": {"rev-vdW-DF2": -0.24, "r²SCAN+rVV10": -0.3, "optB88-vdW": -0.14, "RPBE": -0.15, "range": "0.16 eV, 77% of their mean size (0.16 eV without RPBE)", "signs": "agree"}, "rates": {"about": "By transition-state theory, at kT/h over the highest in free energy of the top and the two sides, with no tunnelling, diffusion or count of equivalent paths. Where two fragments meet, a constant is per site, and is to be multiplied by both coverages. The adsorbate's atoms vibrate harmonically on a rigid slab, with imaginary modes and those under 50 cm⁻¹ raised to that, which understates the entropy of what is loosely bound.", "°C": [200, 300, 400], "forward": {"rev-vdW-DF2_zero_point_change_to_the_top_eV": -0.14, "rev-vdW-DF2_prefactor_over_the_top_at_300_°C_per_s": "2.8e+12", "log10_rate_constant_per_s": {"rev-vdW-DF2": [11.3, 11.5, 11.7], "r²SCAN+rVV10": [12.0, 12.2, 12.2], "optB88-vdW": [10.0, 10.4, 10.8], "RPBE": [10.2, 10.7, 11.0], "range": [2.0, 1.8, 1.4], "range_without_RPBE": [2.0, 1.8, 1.4]}}, "backward": {"rev-vdW-DF2_zero_point_change_to_the_top_eV": 0.0, "rev-vdW-DF2_prefactor_over_the_top_at_300_°C_per_s": "4.6e+12", "log10_rate_constant_per_s": {"rev-vdW-DF2": [7.5, 8.4, 9.0], "r²SCAN+rVV10": [7.5, 8.4, 9.1], "optB88-vdW": [7.1, 8.1, 8.8], "RPBE": [7.4, 8.3, 9.0], "range": [0.4, 0.3, 0.3], "range_without_RPBE": [0.4, 0.3, 0.3]}}, "from_the_gas": {"about": "Of an ideal gas that is trapped at every collision, and then either leaves or takes this step, on 15 sites a nm².", "collisions_per_site_and_s_at_10_Pa": [11000.0, 9800.0, 9000.0], "log10_chance_per_collision": {"rev-vdW-DF2": [0.0, 0.0, 0.0], "r²SCAN+rVV10": [0.0, 0.0, 0.0], "optB88-vdW": [0.0, 0.0, 0.0], "RPBE": [-7.7, -7.2, -6.9], "range": [7.7, 7.2, 6.9], "range_without_RPBE": [0.0, 0.0, 0.0]}}}, "in_rev-vdW-DF2": {"apart": {"CH3C(CH2)CH3*": "C to 1 Ir (×2)", "CH3C(CH)CH3*": "C to 2 Ir; C to 1 Ir", "H*": "H to 1 Ir"}, "along_the_path": {"before": {"eV_against_the_top_on_the_structures_mesh": -0.1, "parting_C1–H3_Å": 1.18, "bonded": "C to 2 Ir; H to 1 Ir; C to 1 Ir"}, "top": {"eV_against_the_top_on_the_structures_mesh": 0.0, "parting_C1–H3_Å": 1.49, "bonded": "C to 2 Ir; H to 1 Ir; C to 1 Ir"}, "after": {"eV_against_the_top_on_the_structures_mesh": -0.4, "parting_C1–H3_Å": 2.86, "bonded": "C to 2 Ir; H to 2 Ir; C to 1 Ir"}}, "at_the_top": {"bonds_to_the_slab_Å": {"C1–Ir(s)": [2.1, 2.21], "H3–Ir(s)": [1.66], "C4–Ir(s)": [2.15]}, "own_bonds_Å": {"C1–C4": 1.5, "C4–C5": 1.53, "C4–C9": 1.53}, "bader_charge_e": -0.13, "bader_charges_e": {"C1": -0.22, "C4": -0.05, "C5": 0.02, "C9": 0.01}, "work_function_eV": {"clean": 5.75, "with_it": 4.95}, "d_band_centre_of_the_bonded_atoms_when_clean_eV": -2.13, "largest_move_of_a_slab_atom_Å": 0.13, "wavenumbers_cm-1": "694i 105 149 168 243 253 273 285 389 468 473 575 616 806 909 923 936 967 1042 1101 1123 1189 1330 1350 1393 1405 1416 1424 1951 2861 2879 2897 2916 2929 3001 3005", "structure_Å": "C1 0.00 0.00 1.74; H2 0.21 -0.75 2.53; H3 -1.42 -0.45 1.78; C4 -0.03 1.45 2.14; C5 -1.25 1.88 2.95; H6 -1.23 1.40 3.95; H7 -2.20 1.61 2.46; H8 -1.24 2.97 3.10; C9 1.23 1.87 2.90; H10 2.16 1.57 2.38; H11 1.25 2.96 3.04; H12 1.24 1.39 3.90; Ir(s) -1.47 -0.35 0.12; Ir(s) 1.26 -0.34 0.10; Ir(s) -0.09 2.09 0.09"}}, "notes": ["No barrier was sought between the gas and its adsorbed state."], "run_times": ["a search for a fragment's poses with the learned potential PET-MAD (108 atoms): 589 s on 16 vCPUs (AMD EPYC).", "a search for a step's saddles with the learned potential PET-MAD (108 atoms): 685 s on 16 vCPUs (AMD EPYC).", "rev-vdW-DF2 search for a saddle and its ends in our DFT code, with the learned potential PET-MAD choosing the steps (108 atoms): 1,208 s on 16 vCPUs (AMD EPYC).", "rev-vdW-DF2 relaxation of a slab in our DFT code (96 atoms): 58 s on 16 vCPUs (AMD EPYC).", "rev-vdW-DF2 single point on a slab in our DFT code, with a search for lower electronic states, 3 runs (96 to 108 atoms): 30 to 693 s each on 16 vCPUs (AMD EPYC).", "r²SCAN+rVV10 single point on a slab in our DFT code, with a search for lower electronic states, 2 runs (96 to 108 atoms): 206 to 408 s each on 16 vCPUs (AMD EPYC).", "optB88-vdW single point on a slab in our DFT code, with a search for lower electronic states, 2 runs (96 to 108 atoms): 52 to 137 s each on 16 vCPUs (AMD EPYC).", "RPBE single point on a slab in our DFT code, with a search for lower electronic states, 2 runs (96 to 108 atoms): 39 to 72 s each on 16 vCPUs (AMD EPYC).", "searches for saddles and their ends with a learned potential, and not DFT (108 atoms): 6 s on one shared H100.", "rev-vdW-DF2 force constants of an adsorbate by finite differences in our DFT code, 2 runs (108 atoms): 902 to 906 s each on 16 vCPUs (AMD EPYC)."]}